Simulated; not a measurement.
{"formula": "FePt2", "space_group": "I4/mmm", "property": "phonon spectrum", "method": {"name": "harmonic phonons by finite displacements in r²SCAN", "program": "Our DFT code for the forces and phonopy 4.13 for the interpolation, with our own scripts for the force constants and sums", "known_error": "In our tests of r²SCAN, 11 of 136 crystals with a measured structure had an imaginary mode, and in 7 crystals whose lowest mode was at 20i to 73i cm⁻¹, VASP's lay within 9 cm⁻¹ of it."}, "notes": ["The force constants are from frozen waves at 13 distinct wavevectors, on a superlattice that is at least 10 Å across.", "The electrons are smeared by 0.15 eV, which weakens any anomaly that comes from the Fermi surface.", "The zone's boundary is listed only where a wave doubles the cell.", "The k-points can move a metal's low modes far: in our tests a denser mesh raised one by half in one metal, and made a large imaginary one real in another.", "The dispersion's lines are in the reciprocal axes of the conventional cell, and run from Γ up to the wave that doubles the primitive cell. A point with * is interpolated, which is least sure for the lowest branches, and can make a real mode imaginary. A mode with * that lies below the lowest calculated one may be the interpolation's own error.", "A negative frequency is an imaginary one.", "Wavevectors q are in the reciprocal axes of the conventional cell.", "The values leave out spin–orbit coupling.", "The remaining notes are on the crystal's structure and ground state.", "r²SCAN puts the magnetic metals Cr, Fe and Co too low in energy beside many of their compounds, so one that has been made can seem unstable, most of all where that element is among its competing phases.", "r²SCAN can give a metal moments that are too large, or that the real one lacks, and can choose the wrong order."], "caution": "Some of these results are doubtful; see the notes after them.", "values": {"has_imaginary_modes": true, "most_imaginary_frequency_cm-1": -41, "most_imaginary_at": "q = (1/4, 0, 3/4)", "highest_frequency_cm-1": 264, "optical_frequencies_at_gamma_cm-1": [83, 83, 148, 172, 172, 264], "frequencies_at_zone_boundary_cm-1": {"q = (0, 0, 1)": [59, 59, 61, 61, 101, 121, 176, 176, 256], "q = (1/2, 0, 1/2)": [81, 83, 95, 105, 148, 159, 175, 238, 243], "q = (1/2, 1/2, 0)": [105, 114, 149, 162, 163, 175, 223, 224, 229]}, "dispersion_cm-1": {"(ζ, 0, 0)": {"ζ = 0": [0, 0, 0, 83, 83, 148, 172, 172, 264], "ζ = 1/4*": [51, 67, 68, 84, 121, 124, 165, 179, 252], "ζ = 1/2": [81, 83, 97, 105, 147, 159, 175, 239, 242], "ζ = 3/4*": [-46, 67, 68, 84, 137, 142, 163, 166, 245], "ζ = 1": [59, 59, 61, 61, 101, 121, 176, 176, 256]}, "(ζ, ζ, 0)": {"ζ = 0": [0, 0, 0, 83, 83, 148, 172, 172, 264], "ζ = 1/8*": [12, 48, 81, 96, 99, 107, 149, 181, 256], "ζ = 1/4": [73, 83, 84, 123, 128, 145, 160, 182, 235], "ζ = 3/8*": [101, 105, 131, 148, 160, 162, 202, 210, 225], "ζ = 1/2": [105, 114, 149, 162, 163, 175, 223, 224, 229]}, "(0, 0, ζ)": {"ζ = 0": [0, 0, 0, 83, 83, 148, 172, 172, 264], "ζ = 1/4*": [17, 17, 31, 82, 82, 147, 173, 173, 263], "ζ = 1/2": [33, 33, 61, 77, 77, 141, 174, 174, 261], "ζ = 3/4*": [48, 48, 70, 70, 86, 130, 176, 176, 258], "ζ = 1": [59, 59, 61, 61, 101, 121, 176, 176, 256]}}, "density_of_states": {"bin_width_cm-1": 20, "percent_of_modes": [1, 2, 3, 6, 16, 13, 10, 16, 11, 4, 3, 9, 5, 0], "percent_imaginary": 0.9}, "mean_frequency_cm-1": null, "zero_point_energy_meV_per_atom": null, "vibrational_entropy_J_per_K_mol_atoms": null, "isochoric_heat_capacity_J_per_K_mol_atoms": null}, "structure": {"cell": {"a": 2.746, "c": 11.44}, "sites": [["Fe", "2a", 0, 0, 0], ["Pt", "4e", 0, 0, 0.3424]], "relaxed_in": "r²SCAN", "starting_structure": "a calculated one from the Alexandria database"}, "ground_state": {"method": "r²SCAN", "program": "our DFT code", "energy_above_hull_meV_per_atom": 4, "magnetic_order": "ferromagnetic"}, "notes_on_the_results": {"notes": ["The imaginary modes weren't calculated again with more k-points, although too few can make one where the bands are steep.", "There are imaginary modes at 1 of the 13 wavevectors that were calculated. The lowest calculated mode is 41i cm⁻¹ at q = (1/4, 0, 3/4). It has 59% of its kinetic energy on Pt and 41% on Fe. Fe moves furthest. So in r²SCAN the crystal would distort at 0 K, but that functional can invent such a mode in a magnetic metal. In our test it gave a stable ferromagnet (hcp Co) a mode of about 250i cm⁻¹ in two codes, where PBEsol has a real one at 266 cm⁻¹.", "The sums over the modes don't count as values, since they need every mode to be real. With every imaginary mode, which is 0.9% of all, taken as a real one of the same size, the sums over the zone give a mean frequency of 140 cm⁻¹, a zero-point energy of 26.0 meV per atom, and at 298 K an entropy of 37.9 and a heat capacity of 23.9 J/(K·mol of atoms).", "The forces are those of its calculated ferromagnetic order at 0 K."]}, "run_times": {"this_property": ["Our DFT code, r²SCAN single point (3 atoms, 4,096 k-points, spin-polarised): 17 s on 4 vCPUs (AMD EPYC).", "Our DFT code, r²SCAN single point, 35 runs (spin-polarised): from 37 s (3 atoms, 4,096 k-points) to 3.4 min (12 atoms, 1,024 k-points) on 16 vCPUs, summing to 72 min.", "phonopy, phonon spectrum and thermal properties from given force constants (3 atoms): 2 s on 4 vCPUs (AMD EPYC).", "phonopy, phonon density of states from given force constants (3 atoms): 2 s on 4 vCPUs (AMD EPYC).", "phonopy, phonon dispersion from given force constants (3 atoms): 1 s on 4 vCPUs (AMD EPYC).", "Together these used 19 vCPU-hours."]}}